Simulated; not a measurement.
{"formula": "Ba2PtGa3", "space_group": "Fmmm", "property": "relaxed structure and formation energy", "method": {"name": "r²SCAN", "program": "our DFT code", "known_error": "On alloys and other crystals with few anions or none in our tests, it missed measured formation enthalpies by 0.05 eV per atom and volumes by 1.5% on average. Its competing phases and elements may have used any of our builds. Put on one zero, their energies agreed within 0.13 meV per atom in nine of ten, but about one magnetic run in fifty ended in another state."}, "notes": ["A learned potential took the relaxation's first steps, and DFT finished it. No distortion of lower symmetry was looked for, except any that an order of spins or orbitals brings, so the crystal may be unstable against one.", "The values with spin–orbit coupling rest on a further run, with no atom moved. All the others leave it out. In our tests on six compounds, our DFT code and VASP differed by 0.01 eV per atom on average in the coupling's effect on the formation energy.", "The hull is built from a list of measured and predicted phases of these elements, in the same method. Most of those were relaxed by a learned potential and then loosely by DFT, which in a few left the potential's cell as it was.", "In our tests the cohesive energies of 22 transition metals missed by 0.4 eV per atom on average, and a compound carries its elements' errors in proportion.", "The states at the Fermi level are averaged over about 0.1 eV.", "A label such as Ba1 counts that element's sites, in the structure's order.", "The formation energy is relative to bcc Ba, fcc Pt and α-Ga.", "Our list of phases has no other structure of this formula, so none was compared."], "structure": {"cell": {"a": 8.909, "b": 10.027, "c": 14.978}, "sites": [["Ba", "8f", 0.25, 0.25, 0.25], ["Ba", "8h", 0, 0.2313, 0], ["Pt", "8i", 0, 0, 0.163], ["Ga", "8i", 0, 0, 0.3308], ["Ga", "16n", 0.2459, 0, 0.4146]], "relaxed_in": "r²SCAN", "before_relaxation": {"source": "a calculated one from the Alexandria database", "space_group": "Fmmm", "cell": {"a": 8.896, "b": 10.034, "c": 15.334}, "sites": [["Ba", "8f", 0.25, 0.25, 0.25], ["Ba", "8h", 0, 0.2334, 0], ["Pt", "8i", 0, 0, 0.1657], ["Ga", "8i", 0, 0, 0.3312], ["Ga", "16n", 0.2489, 0, 0.4151]]}}, "values": {"formation_energy_eV_per_atom": -0.669, "energy_above_hull_meV_per_atom": 79, "cohesive_energy_eV_per_atom": 3.71, "band_gap_eV": 0.0, "states_at_fermi_level_per_eV_per_atom": 0.56, "unenhanced_sommerfeld_coefficient_mJ_per_K2_per_mol_of_atoms": 1.33, "density_g_per_cm3": 6.74, "volume_Å3_per_atom": 27.87, "magnetic_order": "none", "formation_energy_with_spin_orbit_eV_per_atom": -0.658, "band_gap_with_spin_orbit_eV": 0.0, "states_at_fermi_level_with_spin_orbit_per_eV_per_atom": 0.54, "dimensions_of_bonding": 3, "is_polar": false, "nearest_neighbours_Å": {"Pt–Ga": 2.51, "Ga–Ga": 2.52, "Ba–Pt": 3.37, "Ba–Ga": 3.48}, "neighbours": {"Ba1": "8 Ga (4 at 3.52 and 4 at 3.56 Å), 4 Pt at 3.60 Å and 6 Ba (4 at 4.36 and 2 at 4.45 Å)", "Ba2": "2 Pt at 3.37 Å, 10 Ga (4 at 3.48 and 6 at 3.70 Å) and 6 Ba (4 at 4.36 and 2 at 4.47 Å)", "Pt": "3 Ga (1 at 2.51 and 2 at 2.54 Å) and 6 Ba (2 at 3.37 and 4 at 3.60 Å)", "Ga1": "1 Pt at 2.51 Å, 2 Ga at 2.52 Å and 6 Ba (4 at 3.56 and 2 at 3.70 Å)", "Ga2": "2 Ga at 2.52 and 2.56 Å, 1 Pt at 2.54 Å and 6 Ba (2 at 3.48, 2 at 3.52 and 2 at 3.70 Å)"}, "lowest_mixture_of_other_formulas": [{"formula": "BaGa2", "space_group": "P6/mmm", "share_of_atoms": 0.5, "formation_energy_eV_per_atom": -0.577, "structure_is_from": "the Materials Project"}, {"formula": "BaPtGa", "space_group": "P2_13", "share_of_atoms": 0.5, "formation_energy_eV_per_atom": -0.92, "structure_is_from": "OQMD"}], "energy_above_that_mixture_meV_per_atom": 79}, "notes_on_the_results": {"notes": ["No lower state came from starting with parallel or opposed spins."]}, "run_times": {"relaxation_and_ground_state": ["The learned potential PET-MAD, first guess at the structure, which DFT may not use (12 atoms): 9 s on 4 vCPUs (AMD EPYC).", "Our DFT code, r²SCAN single point, 8 runs (12 atoms): from 21 s (96 k-points, light settings) to 66 s (96 k-points, spin-polarised, light settings) on 4 vCPUs (Intel Xeon), summing to 5.8 min.", "Our DFT code, r²SCAN single point, 3 runs (12 atoms): from 15 s (288 k-points) to 18 s (96 k-points, spin-polarised, light settings) on 16 vCPUs (Intel Xeon), summing to 48 s.", "Our DFT code, r²SCAN relaxation, 2 runs (12 atoms): 14 s (128 k-points, 5 steps) and 30 s (288 k-points, 6 steps) on 16 vCPUs (Intel Xeon).", "Our DFT code, r²SCAN single point with band energies (12 atoms, 147 k-points, bands at 137 k-points): 38 s on 16 vCPUs (Intel Xeon).", "Our DFT code, r²SCAN single point with density of states (12 atoms, 75 k-points, 600-point k-mesh for the density of states): 25 s on 16 vCPUs (Intel Xeon).", "Our DFT code, r²SCAN+SOC single point with density of states (12 atoms, 75 k-points, 600-point k-mesh for the density of states): 61 s on 16 vCPUs (Intel Xeon).", "Together these used 81 vCPU-minutes."]}}